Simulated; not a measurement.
{"formula": "FePO4", "space_group": "P-1", "property": "band gap", "method": {"name": "HSE06, without phonons or spin–orbit coupling", "program": "dft", "known_error": "In our tests on 44 magnetic insulators of 3d metals, HSE06 missed the measured gap, mostly an edge of absorption, by 0.7 eV on average, and was usually too wide."}, "notes": ["Whether the gap is direct is judged in the zone of the magnetic cell, which is twice as large as the crystal's primitive cell and folds its bands.", "Excitations within a partly filled d shell can absorb light far below this gap.", "The remaining notes are on the crystal's structure and ground state.", "r²SCAN+U can choose the wrong magnetic order, or give one to a crystal that really has none."], "structure": {"cell": {"a": 5.271, "b": 5.309, "c": 6.329, "alpha": 73.98, "beta": 86.1, "gamma": 66.71}, "sites": [["Fe", "2i", 0.1967, 0.252, 0.2074], ["P", "2i", 0.1732, 0.1265, 0.7316], ["O", "2i", 0.0736, 0.9534, 0.276], ["O", "2i", 0.0894, 0.352, 0.8683], ["O", "2i", 0.2457, 0.2597, 0.5031], ["O", "2i", 0.4222, 0.8663, 0.8543]], "relaxed_in": "r²SCAN+U (U = 2.5 eV on Fe)", "starting_structure": "a calculated one from the Alexandria database"}, "values": {"band_gap_eV": 4.11, "gap_type": "indirect", "least_direct_gap_eV": 4.15, "sizes_of_the_largest_moments_within_atomic_spheres_μB": {"Fe": 3.95, "O": 0.1}}, "measured": ["Measured on FePO4 (Pnma): ordered moment 4.15 μB (for Fe, at 2 K, by neutron diffraction, on a powder)."], "ground_state": {"method": "r²SCAN+U", "program": "dft", "energy_above_hull_meV_per_atom": 0, "band_gap_eV": 2.96, "magnetic_order": "antiferromagnetic"}, "run_times": {"this_property": ["HSE06 single point with band energies (24 atoms, 24 k-points, bands at 8 k-points, spin-polarised): 38 s on 16 vCPUs (AMD EPYC)."]}}